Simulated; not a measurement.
{"formula": "YCuSe2", "space_group": "C2/m", "property": "lattice thermal conductivity", "of": {"temperature_K": 600}, "method": {"name": "the phonons' Boltzmann equation with three-phonon, four-phonon and isotope scattering, and wave-like tunnelling between branches, on forces from r²SCAN", "program": "The DFT code, phono3py 4.13 and FourPhonon 1.3, with our own scripts for the force constants", "known_error": "In our tests near 300 K, some in PBEsol, crystals that were too anharmonic for this method or had imaginary modes came out at 0.3 to 4 times the measured value."}, "notes": ["The crystal is taken as perfectly ordered, and any mixing of its elements on one kind of site, as in a solid solution, would usually lower the conductivity, and greatly if their masses differ widely.", "An element's sites are numbered in the order in which the structure lists them.", "Wavevectors q are in the reciprocal axes of the conventional cell.", "The remaining notes are on the crystal's structure and ground state.", "r²SCAN puts Cu's and Ag's filled d levels too high, so such a compound's gap is typically 0.6 to 1.1 eV too narrow, and can close."], "caution": "Some of these results are doubtful; see the notes after them.", "structure": {"cell": {"a": 14.556, "b": 4.07, "c": 7.088, "beta": 117.98}, "sites": [["Y", "4i", 0.2496, 0, 0.255], ["Cu", "4i", 0.0642, 0, 0.4056], ["Se", "4i", 0.1267, 0, 0.7954], ["Se", "4i", 0.3805, 0, 0.7058]], "relaxed_in": "r²SCAN", "starting_structure": "a guess, made by putting other elements into another crystal's structure, and relaxing or resizing it with learned potentials"}, "values": {"conductivity_W_per_m_K": null}, "ground_state": {"method": "r²SCAN", "program": "dft", "energy_above_hull_meV_per_atom": 3, "magnetic_order": "none"}, "notes_on_the_results": {"notes": ["The conductivity isn't settled, since in displacements as large as thermal motion's at 600 K the cubic forces are 31.8% of the harmonic ones, and we trust force constants of the lattice at rest only up to 30%. The fitted force constants give no imaginary phonon.", "Its phonons' widths are on average 8.2% of their frequencies, where we trust this perturbation theory only up to 8%. The solution itself came to 1.21 W/(m K), as a mean over directions. That and the figures below may be far off, and count as no values. In our tests, crystals that were too anharmonic mostly came out at 0.4 to 0.9 times their measured conductivities, but CuI at 4 times. The force constants were fitted to the forces in 178 randomly displaced supercells, with Born charges found by perturbation theory with r²SCAN.", "By direction, the solution came to 1.11 W/(m K) along a, 1.67 along b and 1.00 along c, and its principal values are 0.82, 1.15 and 1.67. The lowest lies 20° from the normal to a and b.", "The heat capacity is 1.77 MJ/(m³ K). In displacements as large as classical thermal motion's, the cubic forces are 32% of the harmonic ones. The strongest bonds set that figure, which says little of a loosely held atom. Over all the modes, most of which carry little heat, the phonons' widths are on average 8.2% of their frequencies. Four-phonon collisions make 24% of the scattering of those that carry the heat.", "Half of the heat is carried by phonons below 34 cm⁻¹, and nine tenths below 79, in a spectrum that reaches 242. Half is carried by free paths of over 20 nm, in modes that hold 0.52% of the heat capacity. Half is carried by phonons that are faster than 2.1 km/s, and half by those that live longer than 7.3 ps. These medians follow whichever modes still carry the heat, so more scattering can raise them. Those figures are of the mean over directions. In the worst one, half of the heat is carried by modes that hold 0.17% of the heat capacity, and the carriers' velocities have a median component that way of 1.5 km/s, and their lifetimes a median of 12 ps. In the best, those are 0.53%, 1.8 km/s and 5.5 ps.", "By frequency, in steps of 20 cm⁻¹ from zero, the shares of the heat are 22, 36, 25, 8, 2, 1 and 1%, with 5% above 140. By branch, counted from the lowest at each wavevector, the first 6 carry 32, 31, 26, 1, 1 and 0%, and the other 18 together 8%.", "These are the 8 modes with the largest shares of the heat on this mesh of 1,350 wavevectors, each with its number of equivalent wavevectors, its frequency, speed and lifetime, and their joint share: branch 1 at q = (0, 1/15, 0), ×2, 10 cm⁻¹, 1.9 km/s, 140 ps, 3.3%; branch 1 at q = (1/5, 0, 0), ×2, 11 cm⁻¹, 2.1 km/s, 130 ps, 3.3%; branch 3 at q = (1/5, 0, 0), ×2, 23 cm⁻¹, 4.3 km/s, 30 ps, 3.2%; branch 2 at q = (0, 0, 1/9), ×2, 12 cm⁻¹, 2.1 km/s, 83 ps, 2.3%; branch 3 at q = (0, 1/15, 0), ×2, 25 cm⁻¹, 4.5 km/s, 17 ps, 2.2%; branch 3 at q = (1/5, 1/15, 0), ×4, 32 cm⁻¹, 4.1 km/s, 13 ps, 2.2%; branch 2 at q = (1/5, 1/15, −1/9), ×4, 19 cm⁻¹, 2.4 km/s, 34 ps, 2.0%; branch 3 at q = (1/5, 0, −1/9), ×2, 22 cm⁻¹, 3.8 km/s, 22 ps, 1.9%. The modes nearest Γ also stand for the longer waves that the mesh misses, so their shares, and those of the lowest frequencies, depend on the mesh. The four-phonon rates are sampled at random, so the lifetime and share of a mode that is scattered mostly that way can be far off.", "It would be 30% higher without four-phonon scattering, the same with one isotope of each element, and 1% lower by relaxation times, which treat every collision as resisting the flow. Tunnelling between modes gives 17% of it, or 0.21 W/(m K), which is left out of the shares of the heat above. Our own correction for the longest sound waves, which phono3py's mesh samples poorly, gives 12% of the conductivity. In grains of 100 nm, whose walls scatter every phonon, it is 0.94 W/(m K), or 78% as much. That includes 0.21 W/(m K) of tunnelling, which was calculated again with the walls' scattering added to the modes' widths. Of the heat in those grains, tunnelling aside, half is carried below 42 cm⁻¹ and nine tenths below 100, and the lowest three branches carry 85%. With tunnelling, the conductivity within such a grain is 0.81 W/(m K) along a, 1.35 along b and 0.78 along c. Tunnelling isn't calculated again for the mean values without four-phonon scattering and with one isotope of each element, but is held at 0.21 W/(m K).", "By the fitted force constants, the lowest optical mode at Γ is 68 cm⁻¹, moving the atoms mostly along b, with 48% of its kinetic energy on Cu, 38% on Se (24% on Se2 and 14% on Se1) and 15% on Y; and the lowest mode of the waves that double the cell, at the zone-boundary point q = (1, 0, 0), is 33 cm⁻¹, moving the atoms mostly along c, with 48% of its kinetic energy on Se (25% on Se2 and 23% on Se1), 32% on Y and 20% on Cu. Under 40 cm⁻¹ the fit can be off by tens of cm⁻¹, and can hide a weak instability. A mode can be low because its atoms are heavy, so these shares needn't show which atom is held most loosely.", "At 600 K its phonons are strongly damped. Heat then also shifts their frequencies, which is left out, and can change the value by a third or more.", "A separate calculation of its harmonic spectrum, by frozen waves, found no imaginary mode at its own wavevectors."]}, "run_times": {"this_property": ["Drawing of randomly displaced supercells: 2 s on 4 vCPUs (AMD EPYC).", "r²SCAN single point, 120 runs: from 10 s (32 atoms, 12 k-points) to 31 s (40 atoms, 24 k-points) on 16 vCPUs (AMD EPYC), summing to 28 min.", "r²SCAN single point, 62 runs: from 18 s (24 atoms, 12 k-points) to 39 s (24 atoms, 18 k-points) on 4 vCPUs (AMD EPYC), summing to 26 min.", "r²SCAN DFPT permittivity and Born charges with their ground state (8 atoms, 135 k-points, further k-points of its own for the field's response): 52 s on 16 vCPUs (AMD EPYC).", "phono3py and FourPhonon, phonon Boltzmann transport with three-phonon scattering and randomly sampled four-phonon processes, after a fit of force constants to given forces (8 atoms, 1,350 three-phonon q-points): 6.8 min on 16 vCPUs (AMD EPYC).", "Together these used 11 vCPU-hours."]}}